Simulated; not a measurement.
{"formula": "CeAu2In4", "space_group": "Pnma", "property": "magnetic ground state among collinear orders", "method": {"name": "r²SCAN", "program": "dft", "known_error": "On compounds of Ce, Yb and the actinides in our tests, it told rightly whether a magnet has a net moment or is an antiferromagnet in 29 of 41, and gave moments to 30 of 43 that have no magnetic order. Its competing phases and elements may have used any of our builds. Put on one zero, their energies agreed within 0.13 meV per atom in nine of ten, but about one magnetic run in fifty ended in another state."}, "notes": ["The moments are spins alone, and a site's is that within a sphere whose radius is about 0.4 of its atom's shortest bond.", "The values with spin–orbit coupling rest on a further run, with no atom moved and the spins started along c. All the others leave it out. A small change in Ce's spin doesn't show that the coupling matters little.", "The polarisation is averaged over about 0.1 eV.", "r²SCAN leaves the 4f electron of trivalent Ce at the Fermi level, which can make an insulator a metal. A partly filled 4f shell has several states in r²SCAN, and a calculation can end in one that is up to 0.1 eV per atom above the lowest.", "r²SCAN can give a metal moments that are too large, or that the real one lacks, and can choose the wrong order.", "The moment on Ce is the spin alone, without the orbital moment, which opposes the spin and is usually larger."], "caution": "Some of these results are doubtful; see the notes after them.", "values": {"magnetic_order": "ferrimagnetic", "kind_of_order_is_decided_in_this_method": false, "net_moment_μB_per_formula_unit": 0.54, "magnetisation_T": 0.038, "site_moments_μB": {"Ce": [1.06, -1.07]}, "spin_polarisation_at_fermi_level_percent": 7, "with_spin_orbit": {"sizes_of_spin_moments_μB": {"Ce": 1.04}, "net_spin_moment_μB_per_formula_unit": 0.52}, "without_it_on_the_same_k_points": {"sizes_of_spin_moments_μB": {"Ce": 1.06}, "net_spin_moment_μB_per_formula_unit": 0.53}, "list_of_orders": [{"order": "spins opposed in all of the Ce–Ce pairs at 4.70 Å, half at 5.73 Å, half at 5.99 Å and all at 7.47 Å", "energy_meV_per_magnetic_atom": -1.6}, {"order": "spins opposed in all of the Ce–Ce pairs at 4.70 Å, half at 5.73 Å, half at 5.99 Å and none at 7.47 Å", "energy_meV_per_magnetic_atom": -1.3}, {"order": "spins opposed in none of the Ce–Ce pairs at 4.70 Å, all at 5.73 Å, half at 5.99 Å and all at 7.47 Å", "energy_meV_per_magnetic_atom": -1.1}, {"order": "spins opposed in none of the Ce–Ce pairs at 4.70 Å, all at 5.73 Å, all at 5.99 Å and none at 7.47 Å", "energy_meV_per_magnetic_atom": -1.1}, {"order": "the ground state's order (spins opposed in none of the Ce–Ce pairs at 4.70 Å, half at 5.73 Å, half at 5.99 Å and none at 7.47 Å)", "energy_meV_per_magnetic_atom": -0.8}, {"order": "parallel spins", "energy_meV_per_magnetic_atom": 0}]}, "structure": {"cell": {"a": 18.519, "b": 4.698, "c": 7.47}, "sites": [["Ce", "4c", 0.1406, 0.25, 0.0241], ["Au", "4c", 0.2164, 0.25, 0.5345], ["Au", "4c", 0.4629, 0.25, 0.742], ["In", "4c", 0.0657, 0.25, 0.4817], ["In", "4c", 0.3104, 0.25, 0.2352], ["In", "4c", 0.3155, 0.25, 0.8265], ["In", "4c", 0.4645, 0.25, 0.357]], "relaxed_in": "r²SCAN", "starting_structure": "a measured one from the Crystallography Open Database"}, "ground_state": {"method": "r²SCAN", "program": "dft", "energy_above_hull_meV_per_atom": 0}, "notes_on_the_results": {"notes": ["By their coarse meshes of k-points, the list's energies can be several meV off.", "The magnetic order is undecided, since the lowest states are too close to rank with confidence. One of them has opposed spins and no net moment, and the values are for another. Spins are parallel out to 4.70 Å, and opposed in half of the Ce–Ce pairs at 5.73 Å and in half at 5.99 Å.", "This is the lowest state found from ten collinear starts. The list's distances and energies, per Ce, are from rougher runs with fewer k-points, on the structure relaxed from parallel spins. With the full k-points, and relaxed only where that promised a gain, this state lies 0.4 meV per Ce below parallel spins. Relaxing this order promised next to no gain, so its structure is the one to which the parallel start relaxed. The order that is lowest in the list ends 0.1 meV per Ce above this one. The list leaves out further states, from −0.9 up."]}}